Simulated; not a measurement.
{"compound": "Be(BH4)2", "formula": "H8B2Be", "g_per_mol": 38.7, "ligands_with_charges_guessed_from_their_bond_lengths": {"BH4": "[BH4-]"}, "crystal": "The start is a measured structure (Marynick and Lipscomb, 1972, Inorganic Chemistry 11 820; COD 4343675). As it's used here, it's in I4_1cd and is made of endless chains, with 8 H8B2Be in a primitive cell.", "method": "Plane-wave PAW DFT in VASP 6.6.1, at 520 eV, without spin–orbit coupling. rev-vdW-DF2 relaxed the crystal, with its cell and in its starting symmetry unless a mode at Γ proved clearly unstable, and the free molecule. r²SCAN-D4, r²SCAN+rVV10 and, in all but the dearest crystals, PBE0-D4 are single points on those structures. The compound is taken to stay this crystal and to evaporate whole: melting, other crystal forms, the loss of a ligand and decomposition weren't calculated, so a value doesn't show that it can be sublimed. Each molecule is in a cube that keeps it over 9 Å from its images, with a dipole correction. The crystal's k-mesh is 2×2×2 for its energies, in a primitive cell of 8.6×10.4×10.4 Å. PBE0's exact exchange is cut off at 7 Å in both phases. No other size of molecule was tried in the vapour. Every method shares rev-vdW-DF2's harmonic vibrations. The crystal has no thermal expansion or disorder, which overstates the entropy of sublimation and the pressure. The gas is ideal, with one conformer and any mirror image. Above its melting point the real pressure is the liquid's, which is lower. The vibrations come from finite differences, of 0.015 Å in the gas and 0.015 Å in the crystal, in a cell of 264 atoms at one k-point, with Phonopy and no dipole–dipole correction. Imaginary modes count as real, and none as under 8 cm⁻¹. By our own approximation, each group that can turn has a weak further spring, so that its entropy tends to a free rotor's and doesn't grow without limit.", "known_errors": ["In a check against measurements, rev-vdW-DF2 met our marks for enthalpies and temperatures, but missed our mark for changes between like compounds. They're mostly halides, carbonyls, cyclopentadienyls and β-diketonates, with no amide or alkoxide. Some vibrations, single points and gases' shapes were redone after its first scores.", "On 69 measured crystals the enthalpy's mean error was 13% in rev-vdW-DF2, 13% in r²SCAN-D4, 19% in r²SCAN+rVV10 and 11% in PBE0-D4, with biases of +8%, +3%, +17% and +3%. Part of that is the measurements', as two of one compound differ by 13% on average, in the 39 that have several. In rev-vdW-DF2 the change between 92 like pairs was off by 14 kJ/mol (81% of its mean size), with the right sign in 40 of the 53 changes of 10 kJ/mol or more.", "On 29, the kelvins at which a measured pressure is reached were off by 8%, 12%, 8% and 12%, in that order of methods, and the pressures by a mean 1.0, 1.6, 1.0 and 1.7 powers of ten. For the 16 metal-organics, hypothetical packings included, log10 of the calculated pressure over the measured one averaged +1.2, +1.9, +0.1 and +2.4, and 9 M(acac)3's entropies of sublimation were 12 to 20% too high, which r²SCAN+rVV10's high enthalpies offset.", "Hypothetical packings were off by 24% in 25 enthalpies and 15% in 6 temperatures, in rev-vdW-DF2. The worst temperature, ZrBr4's, was off by -44%.", "A second DFT program, our DFT code, repeated 44 early crystals' static energies on the same structures. It differed by a mean 1.5% in r²SCAN+rVV10, but was always lower in rev-vdW-DF2: by 4 to 7% for compounds with carbon, and by up to 18% for halides.", "In small crystals, 680 eV (six tested) or finer grids (five) moved the static energies by 0.6% at most. Another 3 Å on the least vacuum and the mesh's least repeat (eleven) moved them by up to 0.3%, or 2% in SbI3. A larger cell for the vibrations moved six crystals' entropies by up to 1.6%, and their lowest optical modes by up to 7%, but in 39 whose first cell had forces of over 0.04 eV/Å it moved the entropy by up to 6%, and in 17 of those a low mode by 10 to 58%. ", "For a random 30 early molecules of over 35 atoms, a longer search of the gas's shapes, from another seed, gained at most 0.6 kJ/mol (0.3% of the static energy). "], "spin": {"net_unpaired_electrons": "0", "about": "No other spin of the crystal's own molecule was calculated."}, "sublimation": [{"change": "Be(BH4)2, crystal → Be(BH4)2, gas", "static_energy_kJ_per_mol": {"rev-vdW-DF2": 82.2, "r²SCAN-D4": 76.8, "r²SCAN+rVV10": 81.1, "PBE0-D4": 82.2, "range": "5.4 kJ/mol, 7% of their mean size"}, "enthalpy_at_298_K_kJ_per_mol": {"rev-vdW-DF2": 75.9, "r²SCAN-D4": 70.5, "r²SCAN+rVV10": 74.8, "PBE0-D4": 75.9, "range": "5.4 kJ/mol, 7% of their mean size"}, "entropy_at_298_K_and_1_bar_J_per_mol_K": 196, "zero_point_change_kJ_per_mol": -9.1}, {"change": "2 Be(BH4)2, crystal → Be2B4H16 (the dimer), gas", "static_energy_kJ_per_mol": {"rev-vdW-DF2": 113.5, "r²SCAN-D4": 99.2, "r²SCAN+rVV10": 105.8, "PBE0-D4": 101.7, "range": "14.3 kJ/mol, 14% of their mean size"}, "enthalpy_at_298_K_kJ_per_mol": {"rev-vdW-DF2": 107.4, "r²SCAN-D4": 93.0, "r²SCAN+rVV10": 99.6, "PBE0-D4": 95.5, "range": "14.4 kJ/mol, 15% of their mean size"}, "entropy_at_298_K_and_1_bar_J_per_mol_K": 213, "zero_point_change_kJ_per_mol": -7.0}], "vapour_pressure_over_the_crystal": {"°C": [-25, 25, 75], "log10_Pa": {"r²SCAN-D4": [0.4, 2.9, 4.6], "r²SCAN+rVV10": [-0.5, 2.1, 4.0]}, "K_at_which_it_is_133_Pa_(1_Torr)": {"rev-vdW-DF2": 303, "r²SCAN-D4": 281, "r²SCAN+rVV10": 298, "PBE0-D4": 303, "range": "22 K, 7% of their mean size"}, "share_of_the_molecules_there": {"Be(BH4)2": {"rev-vdW-DF2": 1.0, "r²SCAN-D4": 1.0, "r²SCAN+rVV10": 1.0, "PBE0-D4": 1.0}, "Be2B4H16 (the dimer)": {"rev-vdW-DF2": 2.9e-05, "r²SCAN-D4": 0.00051, "r²SCAN+rVV10": 0.00034, "PBE0-D4": 0.0032}}}, "parts_of_the_first_static_energy_kJ_per_mol": {"the_D4_term_of_r²SCAN-D4": 18.2, "the_D4_term_of_PBE0-D4": 33.6}, "in_rev-vdW-DF2": {"crystal": {"density_g_per_cm3": 0.665, "lowest_optical_modes_at_Γ_cm-1": "62 62 62 62 66 73 73 76 81 91 91 96", "space_group": "I4_1cd", "hall_symbol": "I 4bw -2c", "cell_Å_and_degrees": [13.402, 13.402, 8.607, 90.0, 90.0, 90.0], "fractional_sites": "B 0.1918 0.1339 0.6296; B 0.3399 0.9446 0.4903; Be 0.3030 0.0828 0.5000; H 0.1514 0.0916 0.7395; H 0.1579 0.2164 0.5973; H 0.9171 0.4139 0.9363; H 0.2805 0.8850 0.5402; H 0.2795 0.1466 0.6657; H 0.1779 0.0805 0.5156; H 0.2970 0.9942 0.3850; H 0.3616 0.0047 0.5984"}, "gas": {"Be(BH4)2": {"search": "The learned potential OrbMol-v2 relaxed 24 shaken starts, with its groups turned and its ligands swung about the metal. DFT relaxed the shape that it has in the crystal's start, and the potential's lowest. They ended within 0.3 kJ/mol. A longer search with the potential, from another seed, then proposed a form. DFT relaxed that, which gained under 0.3 kJ/mol, if anything.", "net_unpaired_electrons": 0, "ligand_atoms_at_bonding_distance": "Be has 2 B and 4 H", "dipole_D": 0.0, "symmetry_within_0.3_Å": {"symmetry_number": 4}, "lowest_modes_cm-1": "67 67 287 322 322 498 841 841 961 973 973 1090", "structure_Å": "B 0.961 -1.191 -1.023; B -0.961 1.191 1.023; Be 0.000 0.000 0.000; H 0.645 -1.405 -2.160; H 1.910 -1.760 -0.559; H -0.661 2.352 1.043; H -1.894 0.813 1.676; H 1.165 0.075 -0.903; H -0.055 -1.448 -0.277; H 0.071 0.512 1.382; H -1.180 0.862 -0.202"}, "Be2B4H16 (the dimer)": {"search": "The learned potential OrbMol-v2 relaxed 40 shaken starts, with its groups turned and its ligands swung about the metal. DFT relaxed the shape that it has in the crystal's start, and the potential's lowest. The second ended lower, by 46.4 kJ/mol. A longer search with the potential, from another seed, then proposed a form. DFT relaxed that, which gained under 0.3 kJ/mol, if anything.", "net_unpaired_electrons": 0, "ligand_atoms_at_bonding_distance": "Be has 3 B and 5 H (×2)", "dipole_D": 1.78, "symmetry_within_0.3_Å": {"symmetry_number": 2, "is_chiral": true}, "lowest_modes_cm-1": "70 77 98 167 179 250 254 267 280 346 358 374", "structure_Å": "B -1.383 2.142 1.860; B -0.825 0.388 -1.338; B 2.260 -1.350 -1.742; B 0.113 -1.032 1.242; Be -0.898 0.626 0.856; Be 0.662 -0.839 -0.888; H -0.990 2.189 2.995; H -2.053 3.042 1.432; H -1.170 1.009 -2.299; H -1.686 0.554 -0.454; H 3.023 -2.164 -1.301; H 2.507 -0.817 -2.791; H -2.057 1.068 1.715; H -0.376 2.026 1.087; H 0.660 0.073 1.146; H -1.117 -0.921 1.319; H -0.814 -0.826 -1.578; H 0.299 0.794 -1.017; H 2.122 -0.447 -0.852; H 1.120 -1.916 -1.840; H 0.329 -1.781 0.272; H 0.553 -1.568 2.216"}}}, "run_times": ["rev-vdW-DF2 relaxation of a crystal and its cell in VASP (88 atoms): 569 s on 16 vCPUs (AMD EPYC).", "rev-vdW-DF2 force constants of a crystal by finite differences in VASP, 3 runs (264 atoms): 1,278 to 1,534 s each on 32 vCPUs (AMD EPYC, Intel Xeon).", "phonons and free energies from the force constants, in Phonopy (88 atoms): 3 s on 4 vCPUs (AMD EPYC).", "single points on a crystal, up to r²SCAN+rVV10, in VASP (88 atoms): 152 s on 16 vCPUs (AMD EPYC).", "single points on a crystal, up to PBE0, in VASP (88 atoms): 621 s on 16 vCPUs (AMD EPYC).", "a search of a molecule's shapes, with the learned potential OrbMol-v2, 4 runs (11 to 22 atoms): 20 to 191 s each on 8 vCPUs (AMD EPYC, Intel Xeon).", "rev-vdW-DF2 relaxation of a molecule in VASP, 6 runs (11 to 22 atoms): 100 to 569 s each on 16 vCPUs (AMD EPYC, Intel Xeon).", "rev-vdW-DF2 force constants of a molecule by finite differences in VASP, 2 runs (11 to 22 atoms): 507 to 1,883 s each on 16 vCPUs (AMD EPYC).", "single points on a molecule, up to r²SCAN+rVV10, in VASP, 2 runs (11 to 22 atoms): 156 to 226 s each on 16 vCPUs (AMD EPYC).", "single points on a molecule, up to PBE0, in VASP, 2 runs (11 to 22 atoms): 82 to 1,000 s each on 16 vCPUs (AMD EPYC, Intel Xeon)."]}